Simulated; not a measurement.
{"formula": "Ba8ZnIn2", "space_group": "C2/m", "property": "Bader charges", "method": {"name": "r²SCAN, with Bader's analysis of the density", "program": "our DFT code", "known_error": "In our tests on over 100 crystals, our DFT code's and VASP's mean charges of an element differed by 0.01 e in the median, and by about 0.3 e at most, in perchlorates, where our DFT code's match a calculation with all the electrons."}, "notes": ["Sites are numbered by element in the order of the structure's list, and are given only where an element's atoms differ by 0.05 e or more.", "A Bader charge is not an oxidation state: in a salt it's usually smaller, and in an alloy it also counts how the atoms share the space.", "Our own script averages the atoms' charges, and gives any maximum of the density on a bond between two like atoms of a non-metal or metalloid to those atoms.", "The remaining notes are on the crystal's structure and ground state.", "r²SCAN can give a metal moments that are too large, or that the real one lacks, and can choose the wrong order."], "caution": "Some of these results are doubtful; see the notes after them.", "structure": {"cell": {"a": 21.419, "b": 6.013, "c": 8.287, "beta": 108.2}, "sites": [["Ba", "4i", 0.0984, 0, 0.4311], ["Ba", "4i", 0.1606, 0, 0.9548], ["Ba", "4i", 0.2933, 0, 0.7021], ["Ba", "4i", 0.4718, 0, 0.2077], ["Zn", "2a", 0, 0, 0], ["In", "4i", 0.3163, 0, 0.2976]], "relaxed_in": "r²SCAN", "starting_structure": "a calculated one from the Alexandria database"}, "values": {"mean_charges_e": null}, "ground_state": {"method": "r²SCAN", "program": "our DFT code", "energy_above_hull_meV_per_atom": 13, "magnetic_order": "antiferromagnetic", "kind_of_order_is_decided_in_this_method": false}, "notes_on_the_results": {"notes": ["A run for this analysis departs from the ground state's: a moment differs by 0.21 μB. So one of the two isn't converged, or they are in different states. For that reason its figures, which follow, don't count as the crystal's values.", "Bader charges, in e, as each element's mean: Ba +0.82, Zn −2.08 and In −2.22.", "Where an element's atoms differ, their charges by site are: Ba1 +0.73, Ba2 +0.90, Ba3 +0.84 and Ba4 +0.80.", "The atoms' regions have mean volumes, in Å³, of: Ba 39.9, Zn 59.2 and In 64.2.", "The remaining notes are on the crystal's structure and ground state.", "The magnetic order is undecided, since the lowest states are too close to rank with confidence."]}, "run_times": {"this_property": ["Our DFT code, r²SCAN single point with Bader charges, 2 runs (22 atoms, 100 k-points, spin-polarised): 5.1 to 11 min each on 16 vCPUs (AMD EPYC)."]}}